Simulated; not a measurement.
{"series": "Ti in the voids of amorphous Ti–Si–N with 43 to 50% N", "what_changes": "the share of Si", "about": "These values are gathered from the members' own records, and the series may have further members that aren't given here. A pair of members is compared in the methods that have both. The methods disagree on it if two put it in opposite orders, each by more than any stated margin, and it's otherwise too close to tell if one is within that margin. Signs are counted likewise. A percentage is null where the mean size is within the margin. Agreement between methods doesn't show that they're right.", "quantities": [{"quantity": "the mean solution energy of an extra atom that was put into a void, against its element, in eV", "methods_and_checks": ["Plane-wave PAW DFT, on paths that a learned potential proposed, in cells of 100 to 120 atoms that learned potentials quenched. The other methods are single points on them, and PBEsol's and RPBE's are scaled to their own volumes. This missed its check. It rests on three loose measurements of Cu's activation energy, with a mark of 25% on average. The last probably includes the energy of solution, and our mean top over the element is 58% under it. We found no value that we could use for amorphous Ta–N, Ta–Si–N, Ti–Si–N, W–N or a carbide. In 32 scored cases in metallic glasses the same barrier was on average 53% off, and too low in all. So these single hops' barriers and rates shouldn't be taken for those of long-range diffusion. No solution energy was checked. Sites differ, so in nitrides and carbides a case's mean solution energy has a standard error of about 0.24 eV (34% of its typical size), and its mean barrier one of 0.23 eV (18%). In other hosts those are 0.16 eV (26%) and 0.18 eV (16%)."], "members": [{"member": "amorphous TiN", "r²SCAN": -0.95, "PBEsol": -1.3, "RPBE": -0.75}, {"member": "amorphous Ti₄₂Si₈N₅₀", "PBEsol": -2.05, "RPBE": -1.26}, {"member": "amorphous Ti₃₅Si₂₂N₄₃"}]}, {"quantity": "the mean barrier of the lowest single hop that was found from where it came to rest, in eV", "methods_and_checks": ["Plane-wave PAW DFT, on paths that a learned potential proposed, in cells of 100 to 120 atoms that learned potentials quenched. The other methods are single points on them, and PBEsol's and RPBE's are scaled to their own volumes. This missed its check. It rests on three loose measurements of Cu's activation energy, with a mark of 25% on average. The last probably includes the energy of solution, and our mean top over the element is 58% under it. We found no value that we could use for amorphous Ta–N, Ta–Si–N, Ti–Si–N, W–N or a carbide. In 32 scored cases in metallic glasses the same barrier was on average 53% off, and too low in all. So these single hops' barriers and rates shouldn't be taken for those of long-range diffusion. No solution energy was checked. Sites differ, so in nitrides and carbides a case's mean solution energy has a standard error of about 0.24 eV (34% of its typical size), and its mean barrier one of 0.23 eV (18%). In other hosts those are 0.16 eV (26%) and 0.18 eV (16%)."], "members": [{"member": "amorphous TiN", "r²SCAN": 1.92, "PBEsol": 1.75, "RPBE": 1.74}, {"member": "amorphous Ti₄₂Si₈N₅₀", "r²SCAN": 1.45, "PBEsol": 1.52, "RPBE": 1.4}, {"member": "amorphous Ti₃₅Si₂₂N₄₃"}]}, {"quantity": "the mean energy at that hop's top, against the guest's element, in eV", "methods_and_checks": ["Plane-wave PAW DFT, on paths that a learned potential proposed, in cells of 100 to 120 atoms that learned potentials quenched. The other methods are single points on them, and PBEsol's and RPBE's are scaled to their own volumes. This missed its check. It rests on three loose measurements of Cu's activation energy, with a mark of 25% on average. The last probably includes the energy of solution, and our mean top over the element is 58% under it. We found no value that we could use for amorphous Ta–N, Ta–Si–N, Ti–Si–N, W–N or a carbide. In 32 scored cases in metallic glasses the same barrier was on average 53% off, and too low in all. So these single hops' barriers and rates shouldn't be taken for those of long-range diffusion. No solution energy was checked. Sites differ, so in nitrides and carbides a case's mean solution energy has a standard error of about 0.24 eV (34% of its typical size), and its mean barrier one of 0.23 eV (18%). In other hosts those are 0.16 eV (26%) and 0.18 eV (16%)."], "members": [{"member": "amorphous TiN", "r²SCAN": 0.97, "PBEsol": 0.45, "RPBE": 0.98}, {"member": "amorphous Ti₄₂Si₈N₅₀", "r²SCAN": -0.09, "PBEsol": -0.53, "RPBE": 0.14}, {"member": "amorphous Ti₃₅Si₂₂N₄₃"}]}]}